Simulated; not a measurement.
{"formula": "Ba2Pd3PtAs4", "space_group": "P-4m2", "property": "relaxed structure and formation energy", "method": {"name": "r²SCAN", "program": "dft", "known_error": "On compounds other than oxides and halides in our tests, it missed measured formation enthalpies by 0.06 eV per atom and volumes by 1.6% on average. Its competing phases and elements may have used any of our builds. Put on one zero, their energies agreed within 0.13 meV per atom in nine of ten, but about one magnetic run in fifty ended in another state."}, "notes": ["A learned potential took the relaxation's first steps, and DFT finished it. No distortion of lower symmetry was looked for, except any that an order of spins or orbitals brings, so the crystal may be unstable against one.", "The values with spin–orbit coupling rest on a further run, with no atom moved. All the others leave it out.", "The hull is built from a list of measured and predicted phases of these elements, in the same method. Most of those were relaxed by a learned potential and then loosely by DFT, which in a few left the potential's cell as it was.", "In our tests the cohesive energies of 22 transition metals missed by 0.4 eV per atom on average, and a compound carries its elements' errors in proportion.", "The states at the Fermi level are averaged over about 0.1 eV.", "A label such as Pd1 counts that element's sites, in the structure's order.", "Our list of phases has no other structure of this formula, so none was compared."], "values": {"formation_energy_eV_per_atom": -0.828, "energy_above_hull_meV_per_atom": 48, "cohesive_energy_eV_per_atom": 4.18, "band_gap_eV": 0.0, "states_at_fermi_level_per_eV_per_atom": 0.56, "unenhanced_sommerfeld_coefficient_mJ_per_K2_per_mol_of_atoms": 1.31, "density_g_per_cm3": 8.54, "volume_Å3_per_atom": 21.18, "magnetic_order": "none", "formation_energy_with_spin_orbit_eV_per_atom": -0.821, "band_gap_with_spin_orbit_eV": 0.0, "states_at_fermi_level_with_spin_orbit_per_eV_per_atom": 0.55, "dimensions_of_bonding": 3, "is_polar": false, "nearest_neighbours_Å": {"Pd–As": 2.57, "Pt–As": 2.6, "Ba–As": 3.4}, "neighbours": {"Ba": "8 As (4 at 3.40 and 4 at 3.49 Å), 6 Pd (2 at 3.44 and 4 at 3.49 Å) and 2 Pt at 3.44 Å [1 more As at 3.81 Å]", "Pd1": "4 As at 2.60 Å [PdAs₄ tetrahedron, angles 103 to 123°]", "Pd2": "5 As (4 at 2.57 and 1 at 2.67 Å) [distorted PdAs₅ square pyramid]", "Pt": "4 As at 2.60 Å [PtAs₄ tetrahedron, angles 103 to 123°]", "As1 and As2": "4 Pd at 2.57 Å and 4 Ba at 3.40 Å", "As3": "3 Pd (2 at 2.60 and 1 at 2.67 Å), 2 Pt at 2.60 Å and 4 Ba at 3.49 Å"}, "shortest_distances_of_other_pairs_Å": {"Pd–Pt": 3.23, "Pd–Pd": 3.99}, "lowest_mixture_of_other_formulas": [{"formula": "Ba3Pd4As4", "space_group": "Pmmm", "share_of_atoms": 0.526, "formation_energy_eV_per_atom": -0.976, "structure_is_by_analogy": true}, {"formula": "BaPt4As6", "space_group": "C2/c", "share_of_atoms": 0.239, "formation_energy_eV_per_atom": -0.776, "structure_is_from": "the Materials Project"}, {"formula": "BaPd5As3", "space_group": "Cmcm", "share_of_atoms": 0.196, "formation_energy_eV_per_atom": -0.675, "structure_is_from": "Alexandria"}, {"formula": "BaPtAs", "space_group": "P2_13", "share_of_atoms": 0.039, "formation_energy_eV_per_atom": -1.157, "structure_is_from": "the Materials Project"}], "energy_above_that_mixture_meV_per_atom": 48}, "structure": {"cell": {"a": 4.562, "c": 10.177}, "sites": [["Ba", "2g", 0, 0.5, 0.2526], ["Pd", "1a", 0, 0, 0], ["Pd", "2g", 0, 0.5, 0.6156], ["Pt", "1b", 0.5, 0.5, 0], ["As", "1c", 0.5, 0.5, 0.5], ["As", "1d", 0, 0, 0.5], ["As", "2g", 0, 0.5, 0.8783]], "relaxed_in": "r²SCAN", "before_relaxation": {"source": "a calculated one from the Alexandria database", "space_group": "P-4m2", "cell": {"a": 4.593, "c": 10.247}, "sites": [["Ba", "2g", 0, 0.5, 0.2527], ["Pd", "1a", 0, 0, 0], ["Pd", "2g", 0, 0.5, 0.6159], ["Pt", "1b", 0.5, 0.5, 0], ["As", "1c", 0.5, 0.5, 0.5], ["As", "1d", 0, 0, 0.5], ["As", "2g", 0, 0.5, 0.8764]]}}, "notes_on_the_results": {"notes": ["Through its 8 As, Ba shares faces with 4 Ba and 5 Pd, edges with 4 Ba, 2 Pd and 2 Pt, and corners with 4 Ba, 8 Pd and 4 Pt. Through its 4 As, Pd1 shares edges with 4 Ba and 4 Pt, and corners with 8 Ba and 8 Pd (Pd–As–Pd 119 to 123°). Through its 5 As, Pd2 shares faces with 5 Ba, edges with 4 Pd, and corners with 4 Ba, 6 Pd (Pd–As–Pd 119 to 125°) and 2 Pt. Through its 4 As, Pt shares edges with 4 Ba and 4 Pd, and corners with 8 Ba, 4 Pd and 4 Pt (Pt–As–Pt 123°).", "The formation energy is relative to bcc Ba, fcc Pd (ferromagnetic in r²SCAN, unlike the real metal; the moments lower that metal by about 10 meV per Pd atom), fcc Pt and black As (not its usual form).", "No lower state came from starting with parallel spins."]}, "run_times": {"relaxation_and_ground_state": ["The learned potential PET-MAD, first guess at the structure, which DFT may not use (10 atoms): 11 s on 4 vCPUs (Intel Xeon).", "r²SCAN single point, 5 runs (10 atoms): from 9 s (144 k-points, light settings) to 22 s (432 k-points) on 4 vCPUs (AMD EPYC), summing to 86 s.", "r²SCAN relaxation (10 atoms, 192 k-points, 5 steps): 16 s on 16 vCPUs (AMD EPYC).", "r²SCAN single point with band energies (10 atoms, 216 k-points, bands at 121 k-points): 16 s on 16 vCPUs (AMD EPYC).", "r²SCAN single point with density of states (10 atoms, 147 k-points, 1,176-point k-mesh for the density of states): 16 s on 16 vCPUs (AMD EPYC).", "r²SCAN+SOC single point with density of states (10 atoms, 147 k-points, 1,176-point k-mesh for the density of states): 44 s on 16 vCPUs (AMD EPYC).", "Together these used 31 vCPU-minutes."]}}